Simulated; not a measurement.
{"formula": "Ca3Te2Se", "space_group": "Immm", "property": "lattice thermal conductivity", "of": {"temperature_K": 600}, "method": {"name": "the phonons' Boltzmann equation with three-phonon, four-phonon and isotope scattering, and wave-like tunnelling between branches, on forces from r²SCAN+rVV10", "program": "The DFT code, phono3py 4.13 and FourPhonon 1.3, with our own scripts for the force constants", "known_error": "In our test of r²SCAN near 300 K on 7 crystals with such strongly damped phonons, it was typically a factor of 1.4 from the measured value, and mostly too low."}, "notes": ["Te and Se are ordered here on sites with like surroundings, over which a real sample may mix them at random. The conductivity is the ordered model's. Scattering by disorder is left out, so the disordered alloy's may be several times lower, above all where it mixes unlike masses.", "The conductivity is a mean over directions, for the perfect lattice as it is at 0 K, whether or not that survives to this temperature.", "The force constants were fitted to the forces in 156 randomly displaced supercells, with Born charges found by perturbation theory with r²SCAN.", "The strongest bonds set the cubic forces' share, which says little of a loosely held atom.", "The carriers' medians are weighted by the heat that each mode carries, and that of the free path needn't be the product of the other two. These medians follow whichever modes still carry the heat, so more scattering can raise them.", "Branches are counted from the lowest at each wavevector.", "The phonons' mesh has 2,210 wavevectors, and a listed mode's share of the heat is that of all its equivalent wavevectors together. The modes nearest Γ also stand for the longer waves that the mesh misses, so their shares, and those of the lowest frequencies, depend on the mesh. The four-phonon rates are sampled at random, so the lifetime and share of a mode that is scattered mostly that way can be far off.", "Tunnelling between branches is in the conductivity, and is left out of the shares of the heat and of the medians.", "An element's sites are numbered in the order in which the structure lists them.", "Wavevectors q are in the reciprocal axes of the conventional cell.", "The values leave out spin–orbit coupling.", "The remaining notes are on the crystal's structure and ground state.", "The gap in r²SCAN+rVV10 is typically 20 to 30% too narrow, by our tests.", "With spin–orbit coupling a gap in r²SCAN+rVV10 is usually too narrow, so it needn't be nearer the real one than the gap without."], "caution": "Some of these results are doubtful; see the notes after them.", "structure": {"cell": {"a": 4.372, "b": 6.224, "c": 13.181}, "sites": [["Ca", "2a", 0, 0, 0], ["Ca", "4i", 0, 0, 0.345], ["Te", "4j", 0.5, 0, 0.1692], ["Se", "2d", 0.5, 0, 0.5]], "relaxed_in": "r²SCAN+rVV10", "starting_structure": "a calculated one from the Alexandria database"}, "values": {"conductivity_W_per_m_K": 3.3, "conductivity_by_axis_W_per_m_K": {"a": 3.1, "b": 3.8, "c": 3.0}, "isotopically_pure_conductivity_W_per_m_K": 3.3, "conductivity_in_100_nm_grains_W_per_m_K": 2.2, "conductivity_by_axis_within_one_100_nm_grain_W_per_m_K": {"a": 2.1, "b": 2.6, "c": 1.9}, "frequency_below_which_heat_is_carried_in_100_nm_grains_cm-1": {"50%": 64, "90%": 103}, "percent_of_heat_by_the_lowest_three_branches_in_100_nm_grains": 69, "lattice_thermal_diffusivity_mm2_per_s": 2.4, "isochoric_heat_capacity_MJ_per_m3_K": 1.37, "heat_carriers": {"median_free_path_nm": 23, "median_speed_km_per_s": 2.2, "median_lifetime_ps": 10, "percent_of_heat_capacity_that_carries_half_the_heat": 1.6}, "frequency_below_which_heat_is_carried_cm-1": {"50%": 48, "90%": 94}, "percent_of_heat_by_frequency_cm-1": {"0 to 20": 23, "20 to 40": 19, "40 to 60": 19, "60 to 80": 20, "80 to 100": 11, "100 to 120": 4, "over 120": 4}, "percent_of_heat_by_branch": {"1": 41, "2": 20, "3": 18, "4": 6, "5": 4, "6": 3, "7 to 18": 8}, "modes_that_carry_the_most_heat": [{"branch": 1, "at": "q = (1/17, 1/13, 1/5)", "equivalent_wavevectors": 8, "frequency_cm-1": 19, "speed_km_per_s": 2.3, "lifetime_ps": 160, "percent_of_heat": 3.3}, {"branch": 1, "at": "q = (0, 0, 1/5)", "equivalent_wavevectors": 2, "frequency_cm-1": 12, "speed_km_per_s": 2.3, "lifetime_ps": 400, "percent_of_heat": 3.0}, {"branch": 1, "at": "q = (1/17, 0, 0)", "equivalent_wavevectors": 2, "frequency_cm-1": 10, "speed_km_per_s": 2.3, "lifetime_ps": 470, "percent_of_heat": 3.0}, {"branch": 2, "at": "q = (0, 1/13, 0)", "equivalent_wavevectors": 2, "frequency_cm-1": 10, "speed_km_per_s": 2.3, "lifetime_ps": 510, "percent_of_heat": 2.9}, {"branch": 1, "at": "q = (0, 1/13, 0)", "equivalent_wavevectors": 2, "frequency_cm-1": 10, "speed_km_per_s": 2.3, "lifetime_ps": 510, "percent_of_heat": 2.9}, {"branch": 1, "at": "q = (1/17, 0, 1/5)", "equivalent_wavevectors": 4, "frequency_cm-1": 16, "speed_km_per_s": 2.2, "lifetime_ps": 230, "percent_of_heat": 2.5}, {"branch": 2, "at": "q = (1/17, 0, 1/5)", "equivalent_wavevectors": 4, "frequency_cm-1": 16, "speed_km_per_s": 2.4, "lifetime_ps": 190, "percent_of_heat": 2.3}, {"branch": 1, "at": "q = (1/17, 2/13, 1/5)", "equivalent_wavevectors": 8, "frequency_cm-1": 25, "speed_km_per_s": 2.2, "lifetime_ps": 93, "percent_of_heat": 1.5}], "heat_capacity_weighted_anharmonic_linewidth_percent_of_frequency": 5.0, "that_linewidth_without_four_phonon_scattering_percent": 1.9, "cubic_forces_at_classical_thermal_displacements_percent_of_harmonic": 27, "four_phonon_percent_of_heat_carrying_phonons_scattering": 16, "tunnelling_percent_of_conductivity": 5}, "ground_state": {"method": "r²SCAN+rVV10", "program": "dft", "energy_above_hull_meV_per_atom": 23, "magnetic_order": "none"}, "notes_on_the_results": {"notes": ["The conductivity would be 23% higher without four-phonon scattering, and unchanged in the relaxation-time approximation.", "Our own correction for the longest sound waves, which phono3py's mesh samples poorly, gives 9% of the conductivity.", "The grains' walls are taken to scatter every phonon. The conductivity in grains includes 0.17 W/(m K) of tunnelling, which was calculated again with the walls' scattering added to the modes' widths. The values by axis within one grain include tunnelling.", "Tunnelling isn't calculated again for the mean values without four-phonon scattering and with one isotope of each element, but is held at 0.17 W/(m K).", "By the fitted force constants, the lowest optical mode at Γ is 78 cm⁻¹, moving the atoms mostly along b, with 79% of its kinetic energy on Te and 21% on Ca (21% on Ca2); and the lowest mode of the waves that double the cell, at the zone-boundary point q = (0, 0, 1), is 52 cm⁻¹, moving the atoms mostly along b, with 80% of its kinetic energy on Te and 20% on Ca (20% on Ca2). A mode can be low because its atoms are heavy, so these shares needn't show which atom is held most loosely.", "At 600 K its phonons are strongly damped. Heat then also shifts their frequencies, which is left out, and can change the value by a third or more.", "A separate calculation of its harmonic spectrum, by frozen waves, found no imaginary mode at its own wavevectors."]}, "run_times": {"this_property": ["Drawing of randomly displaced supercells: 1 s on 4 vCPUs (AMD EPYC).", "r²SCAN+rVV10 single point, 114 runs: from 8 s (24 atoms, 12 k-points) to 24 s (30 atoms, 24 k-points) on 16 vCPUs, summing to 22 min.", "r²SCAN+rVV10 single point, 46 runs: from 12 s (18 atoms, 12 k-points) to 26 s (24 atoms, 9 k-points) on 4 vCPUs (AMD EPYC), summing to 15 min.", "r²SCAN DFPT permittivity and Born charges with their ground state (6 atoms, 72 k-points, further k-points of its own for the field's response): 56 s on 4 vCPUs (AMD EPYC).", "phono3py and FourPhonon, phonon Boltzmann transport with three-phonon scattering and randomly sampled four-phonon processes, after a fit of force constants to given forces (6 atoms, 2,210 three-phonon q-points): 8.3 min on 16 vCPUs (AMD EPYC).", "Together these used 9.0 vCPU-hours."]}}